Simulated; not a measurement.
{"formula": "FeSb2O4", "space_group": "P4_2/mbc", "property": "the electronic and static permittivities, Born charges and optical vibrations at Γ", "method": {"name": "the dielectric response, starting from the crystal as relaxed in r²SCAN", "program": "our DFT code", "run_in": "r²SCAN+U, with HSE06's ε∞", "as_run": ["In r²SCAN the gap is under 0.3 eV, so the crystal was relaxed again in r²SCAN+U, with a U of 2.5 eV on Fe. Its cell is then 1.4% larger, and its gap on the k-mesh is 1.60 eV."], "in_general": "Perturbation theory gives the electronic permittivity and, except in most magnets, the Born charges. Where it can't take the ground state's functional, another stands in. Harmonic vibrations give the ions' part. Against measurements, r²SCAN's electronic permittivity was typically 5% off (HSE06's 2%), at worst 31% high or 66% low, and the top frequency 3%. Across 120 crystals, r²SCAN's static permittivity was typically 4% off below 20, and 21% above. Our DFT code gives the electrons' response and force constants. A repeat uses VASP. Our own scripts take slopes where runs give only forces or Berry phases, impose symmetry and sum rules, find the modes, and apply Gonze and Lee's formulas."}, "caution": "Some of these results are doubtful; see the notes after them.", "values": {"electronic_permittivity": "4.35 (in HSE06, on the structure from r²SCAN+U)", "static_permittivity": null, "refractive_index": "2.086 (in HSE06, on the structure from r²SCAN+U)", "birefringence": "0.071 (in HSE06, on the structure from r²SCAN+U)", "lowest_optical_vibration_at_Γ_in_cm⁻¹": "-77 (in r²SCAN+U)", "highest_vibration_at_Γ_without_the_longitudinal_shift_in_cm⁻¹": "731 (in r²SCAN+U)", "highest_vibration_at_Γ_with_the_longitudinal_shift_in_cm⁻¹": 731}, "structure": {"cell": {"a": 8.658, "c": 5.882}, "sites": [["Fe", "4d", 0, 0.5, 0.25], ["Sb", "8h", 0.1651, 0.1754, 0], ["O", "8g", 0.1783, 0.6783, 0.25], ["O", "8h", 0.1383, 0.399, 0]], "relaxed_in": "r²SCAN", "starting_structure": "a measured one from the Crystallography Open Database"}, "notes_on_the_results": {"notes": ["In r²SCAN the gap is under 0.3 eV, so the crystal was relaxed again in r²SCAN+U, with a U of 2.5 eV on Fe. Its cell is then 1.4% larger, and its gap on the k-mesh is 1.60 eV.", "Our DFT code calculated the vibrations at Γ and the Born charges in r²SCAN+U, from the forces and the Berry phases with atoms moved, for the relaxed crystal, in its magnetic order. Perturbation theory here doesn't take that functional with spin, so the electronic permittivity is HSE06's, on the same structure. The field's k-mesh was a little too coarse. So the response is corrected by half of the change that PBEsol+U shows from that mesh to a converged one, since HSE06's electronic permittivity changed by about that share in our tests. Uncorrected, its mean is 4.27. In our tests HSE06's electronic permittivity was 5% below the measured one in MnO, and 7 to 25% below PBEsol+U's in four oxides.", "Electronic permittivity ε∞, with the ions held: 4.25 in the plane of a and b and 4.55 along c, with a mean of 4.35. Well below the gap and above the vibrations, the mean gives a refractive index of 2.086, and the birefringence is 0.071, with the higher index for a field along c.", "Born charges in e, as means over directions: Fe +2.40 (principal values +2.19, +2.38 and +2.63), Sb +3.06 (principal values +2.20, +3.47 and +3.50), O1 −2.14 (principal values −3.54, −1.90 and −0.97), O2 −2.12 (principal values −3.21, −1.79 and −1.37).", "The static permittivity is too unsure to count as a result. A vibration at Γ is imaginary, at 77i cm⁻¹, so in r²SCAN+U the crystal would distort, unless zero-point motion or heat holds it. The ions' response holds only at a minimum. Moving the atoms along the vibration at 77i cm⁻¹ would lower the space group to C2/c or P2_1/c, or further, depending on how its components are combined. As calculated, the static permittivity would be 8.56 in the plane of a and b and 11.9 along c, with a mean of 9.66.", "Optical vibrations at Γ, without the longitudinal shift, run from 77i to 731 cm⁻¹, and number 81. The lowest one's kinetic energy is 93% O, and the highest one's 93% O. With the field that a long polar wave brings, the polar vibrations reach 713 cm⁻¹ at most, so the highest frequency is still the 731 of one that isn't polar.", "By site, the lowest vibration's kinetic energy is 58% O2 and 36% O1.", "For comparison, the crystal was relaxed again and calculated wholly in PBEsol, with a U of 3.5 eV on Fe. Its volume there is 1.9% smaller. That gives a mean electronic permittivity of 5.25 and no firm static one, with the lowest vibration at 59i cm⁻¹."], "on_the_method": {"caveats": ["The static permittivity is too unsure to count as a result. A vibration at Γ is imaginary, at 77i cm⁻¹, so in r²SCAN+U the crystal would distort, unless zero-point motion or heat holds it.", "Our DFT code calculated the vibrations at Γ and the Born charges in r²SCAN+U, from the forces and the Berry phases with atoms moved, for the relaxed crystal, in its magnetic order. Perturbation theory here doesn't take that functional with spin, so the electronic permittivity is HSE06's, on the same structure. The field's k-mesh was a little too coarse. So the response is corrected by half of the change that PBEsol+U shows from that mesh to a converged one, since HSE06's electronic permittivity changed by about that share in our tests. Uncorrected, its mean is 4.27. In our tests HSE06's electronic permittivity was 5% below the measured one in MnO, and 7 to 25% below PBEsol+U's in four oxides."]}}, "run_times": {"this_calculation": ["Our DFT code, r²SCAN+U single point, 2 runs (28 atoms, 24 k-points, spin-polarised): 20 to 26 s each on 4 vCPUs (AMD EPYC).", "Our DFT code, r²SCAN+U single point (28 atoms, 90 k-points, spin-polarised): 18 s on 16 vCPUs (AMD EPYC).", "Our DFT code, r²SCAN+U search for the lowest filling of the orbitals (28 atoms, 8 k-points, spin-polarised, light settings): 5.3 min on 4 vCPUs (AMD EPYC).", "Our DFT code, r²SCAN+U relaxation (28 atoms, 24 k-points, spin-polarised, 6 steps): 19 s on 16 vCPUs (AMD EPYC).", "Our DFT code, r²SCAN+U single point with band energies, 2 runs (28 atoms, 90 k-points, spin-polarised): 64 s (bands at 5 k-points) and 83 s (bands at 58 k-points) on 16 vCPUs (Intel Xeon).", "Our DFT code, r²SCAN+U finite-difference Γ-point phonons with their ground state (28 atoms, 45 k-points, spin-polarised): 26 min on 16 vCPUs (AMD EPYC).", "Our DFT code, r²SCAN+U single point with Berry-phase polarisation, 14 runs (28 atoms, 80 k-points, spin-polarised): 2.0 to 9.3 min each on 16 vCPUs, summing to 69 min.", "Our DFT code, HSE06 single point (28 atoms, 8 k-points, spin-polarised): 2.8 min on 16 vCPUs (AMD EPYC).", "Our DFT code, HSE06 DFPT permittivity and Born charges with their ground state (28 atoms, 8 k-points, spin-polarised): 39 min on 32 vCPUs (AMD EPYC).", "Our DFT code, PBEsol+U single point, 4 runs (28 atoms, spin-polarised): from 17 s (24 k-points) to 94 s (90 k-points) on 4 vCPUs, summing to 2.9 min.", "Our DFT code, PBEsol+U search for the lowest filling of the orbitals (28 atoms, 8 k-points, spin-polarised, light settings): 38 s on 4 vCPUs (AMD EPYC).", "Our DFT code, PBEsol+U single point with band energies, 4 runs (28 atoms, 90 k-points, spin-polarised): from 16 s (bands at 5 k-points) to 87 s (bands at 58 k-points) on 16 vCPUs, summing to 3.5 min.", "Our DFT code, PBEsol+U DFPT permittivity and Born charges with their ground state, 2 runs (28 atoms, spin-polarised): 2.1 min (8 k-points) and 10 min (45 k-points, 96-point k-mesh for the field's response in a reduced basis) on 16 vCPUs.", "Our DFT code, PBEsol+U relaxation (28 atoms, 24 k-points, spin-polarised, 7 steps): 24 s on 16 vCPUs (AMD EPYC).", "Our DFT code, PBEsol+U DFPT Γ-point phonons, permittivity and Born charges with their ground state (28 atoms, 54 k-points, 96-point k-mesh for the field's response in a reduced basis, spin-polarised): 1.9 h on 16 vCPUs (Intel Xeon).", "Together these used 83 vCPU-hours."]}}